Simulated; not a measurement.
{"material": "amorphous SiO₂/largely crystalline HfO₂ with an oxide layer of Pa", "family": "dipole layers between amorphous silica and largely crystalline hafnia", "design": {"dopant": "Pa", "codopant": null, "share": 50}, "added_cations_1e14_per_cm2": {"Pa": 7.26}, "method": "Learned potentials made this structure. NEP89 quenched the two films, and PET-MAD relaxed them, and then, with every mass set to 25 u, melted the middle of the stack at 5000 K, held it at 3200 K for 4.5 ps, cooled it to 1400 K in 9 ps and then to 100 K, and relaxed it. r²SCAN at 500 eV (PAW, Γ point, dipole correction) then relaxed it for up to 12 steps, towards 0.12 eV/Å. Atoms tagged 0 stayed where the potentials put them, and those tagged 2 moved as one body. The undoped stacks' and crystalline oxides' values were calculated beforehand in the DFT code, with the same PAW files. A threshold shift is the vacuum step of a blank, which is the same stack with a layer of HfO₂, less this stack's.", "check_against_measurements": "This method missed its check: for six elements, differences between mean shifts were 0.32 V off, where 0.25 was allowed and predicting no change gives 0.44. That supports a large change's direction, and not its size. The other quantities are unchecked. No measured shift was compared for Pa.", "limits": "There is no silicon channel, gate metal or fixed charge, and the layer was put at the interface by hand. The potentials have no explicit long-range electrostatics. PET-MAD's energies favour large dipoles more than r²SCAN's do, so it probably exaggerates differences between layers. The slab's free faces can set its gap. The melt's height is fixed by an assumed volume for each oxide, which the added thickness mostly repeats.", "note": "This is one small glass. Its step scatters from glass to glass by 0.6 to 1.2 V, depending on the layer, so only the mean of many is a prediction. A state's shares are as the DFT code divides it among the atoms, and another division would give other shares.", "zero_of_the_shifts": "The blank only adds HfO₂ to HfO₂, which should shift nothing, yet its vacuum step lies 0.26 ± 0.05 V from that of the stack with no layer, for an unknown cause. So the zero of these shifts is unsure by about that much, and those from the blank were mostly more negative than the measured ones.", "threshold_shift_of_all_cells_V": {"mean": -0.263, "standard_error": 0.056, "cells": 127, "mean_from_the_stack_with_no_layer": 0.001}, "r2SCAN": {"vacuum_step_hafnia_less_silica_eV": -0.471, "slab_gap_eV": 2.277, "highest_filled_state_shares": {"O": 0.94, "Si": 0.0, "Hf": 0.06, "Pa": 0.0}, "lowest_empty_state_shares": {"O": 0.14, "Si": 0.0, "Hf": 0.0, "Pa": 0.86}, "threshold_shift_V": -0.445, "largest_force_left_eV_per_angstrom": 0.052, "dopants": {"Pa": {"effective_coordination_number": 5.56, "oxygen_bond_angstrom": 2.174, "share_of_its_oxygens_on_Si": 0.46, "share_of_its_oxygens_on_Hf": 0.43}}, "Si_O_Si_bridges": 38, "oxygens_on_one_Si": 20, "O_O_bonds": 0}, "structure_from_the_learned_potentials": {"cell_angstrom": [10.5, 10.5, 30.0], "elements": "O O O O O O O O O O Si O O Si O Si O Si Si Si O O Si O Si Si O O O O O O O O O Si Si Si Si O O O O Si Si Si Si O O O O O O Si O Si Si Si O Si Si O O O Si O O O O O O O O O Hf O O Hf O O O O Hf Hf O Hf Hf O O O O O O O Hf Hf Hf O O O Hf O O O O Hf O O O O O Hf Hf O O O O Hf O O O Hf Hf O O Hf Hf O O O Hf O Hf O O Hf Hf O Hf O Hf O O O Pa O O O O O O Pa Pa Pa O Pa Pa O Pa O O O Pa O O O O O O O O O", "tags": "1111110101100110011011001100011111101000000011001010110101000101010000002122121222221111211211111221122111122212122222112121221122222111112122111111111111111111111111111111", "positions_angstrom": [[8.447, 8.229, 15.555], [9.338, 4.101, 12.828], [10.112, 1.539, 17.334], [1.406, 0.379, 10.047], [8.39, 1.788, 12.186], [2.537, 4.767, 12.273], [4.453, 9.65, 6.903], [7.755, 5.241, 16.224], [8.537, 1.467, 6.454], [9.058, 6.211, 11.355], [3.09, 6.266, 11.996], [7.376, 3.233, 5.142], [0.946, 4.693, 7.143], [1.446, 8.799, 17.906], [5.823, 0.176, 10.746], [6.876, 3.673, 9.065], [5.668, 2.308, 6.666], [6.72, 5.664, 15.02], [1.529, 2.004, 10.385], [7.638, 4.477, 6.182], [7.254, 4.92, 10.014], [6.981, 2.126, 9.54], [7.037, 1.801, 5.927], [3.736, 7.984, 8.962], [6.477, 0.968, 16.038], [10.373, 10.275, 9.673], [4.227, 7.091, 6.555], [0.634, 2.072, 6.735], [2.06, 8.692, 7.037], [9.79, 0.002, 14.88], [4.866, 1.152, 15.857], [4.124, 6.098, 10.742], [1.899, 7.324, 11.601], [2.807, 2.33, 11.31], [1.818, 8.649, 14.419], [10.15, 5.696, 7.167], [8.928, 5.681, 12.906], [1.544, 3.213, 7.473], [5.978, 0.838, 9.314], [6.539, 0.26, 5.55], [0.088, 8.867, 8.869], [5.784, 6.479, 8.532], [7.687, 3.846, 7.68], [4.573, 2.698, 7.792], [2.723, 3.199, 12.697], [4.872, 7.106, 9.732], [0.469, 8.68, 7.287], [9.09, 5.178, 6.042], [5.753, 8.095, 10.632], [5.279, 3.87, 8.707], [1.203, 6.623, 15.796], [10.352, 9.984, 6.511], [3.693, 6.861, 13.378], [5.427, 9.352, 11.609], [9.738, 0.863, 8.642], [9.422, 2.923, 11.707], [5.798, 6.813, 6.925], [8.852, 5.258, 10.054], [4.536, 1.378, 8.748], [9.944, 0.983, 7.041], [3.575, 8.362, 7.373], [2.236, 2.514, 16.22], [6.461, 5.6, 6.096], [4.769, 2.161, 19.098], [6.073, 9.755, 6.766], [7.501, 5.952, 13.599], [9.519, 5.755, 8.66], [6.605, 8.215, 6.614], [3.15, 3.108, 7.132], [6.627, 10.364, 8.182], [1.504, 2.949, 9.06], [10.481, 7.232, 6.77], [4.847, 1.218, 23.041], [10.073, 2.5, 20.88], [1.345, 7.939, 24.431], [1.342, 9.193, 22.848], [2.769, 8.762, 16.973], [6.594, 5.354, 23.33], [10.052, 7.537, 20.95], [1.347, 6.467, 23.043], [6.593, 3.98, 24.801], [8.341, 9.195, 22.848], [10.094, 5.356, 23.331], [4.847, 2.687, 24.432], [3.031, 4.876, 15.095], [10.171, 0.988, 19.429], [10.365, 8.059, 15.008], [3.133, 5.04, 21.129], [8.344, 6.47, 23.041], [0.075, 8.903, 16.989], [10.056, 4.972, 21.183], [1.348, 3.941, 22.851], [6.786, 7.908, 20.732], [1.44, 2.076, 19.324], [3.035, 6.062, 19.205], [10.195, 6.207, 19.538], [8.673, 8.869, 20.773], [3.096, 1.54, 24.858], [3.094, 3.98, 24.809], [8.675, 7.387, 18.783], [8.358, 3.573, 20.755], [10.09, 1.541, 24.858], [3.097, 6.791, 24.859], [5.647, 6.819, 15.381], [4.324, 7.391, 19.942], [3.125, 0.929, 19.608], [6.376, 7.769, 17.823], [6.594, 9.231, 24.806], [8.345, 1.223, 23.032], [4.845, 6.469, 23.039], [1.392, 7.419, 18.828], [10.092, 0.105, 23.331], [4.964, 9.071, 20.77], [6.593, 6.788, 24.858], [10.095, 6.791, 24.857], [4.851, 9.194, 22.846], [4.842, 3.942, 22.85], [3.094, 0.105, 23.331], [3.559, 6.106, 17.302], [9.945, 10.423, 21.176], [1.344, 1.218, 23.048], [4.801, 3.618, 20.723], [4.846, 7.939, 24.43], [4.835, 10.199, 19.142], [3.095, 9.232, 24.8], [8.345, 2.689, 24.427], [1.371, 3.549, 20.786], [6.605, 5.134, 21.106], [8.345, 3.947, 22.845], [6.599, 1.538, 24.855], [8.344, 7.939, 24.432], [10.093, 3.982, 24.802], [6.597, 0.102, 23.33], [6.61, 10.425, 21.072], [6.592, 9.268, 12.737], [8.086, 8.79, 17.388], [6.484, 1.032, 19.362], [1.521, 0.526, 13.443], [1.345, 2.69, 24.435], [8.655, 9.987, 19.039], [3.096, 5.352, 23.335], [10.09, 9.232, 24.803], [9.864, 2.956, 15.224], [10.42, 4.658, 17.094], [4.294, 3.197, 15.63], [9.358, 3.734, 10.288], [3.285, 10.268, 21.193], [4.832, 4.855, 19.098], [0.325, 2.195, 11.439], [1.476, 10.162, 18.828], [9.613, 10.051, 11.043], [8.762, 3.44, 17.07], [8.4, 10.306, 13.028], [3.51, 7.208, 15.523], [6.884, 2.468, 16.636], [0.873, 4.653, 15.102], [1.711, 9.302, 12.379], [8.45, 4.806, 19.109], [6.498, 6.352, 19.255], [7.225, 0.62, 14.67], [3.983, 2.747, 13.579], [5.832, 4.302, 14.808], [0.778, 1.163, 15.479], [1.333, 4.909, 19.306], [1.431, 3.063, 13.712], [6.882, 0.022, 17.304], [3.884, 9.461, 12.081], [8.316, 2.12, 19.125], [10.063, 6.232, 13.937], [3.151, 2.459, 21.05], [10.031, 8.742, 13.113], [6.561, 2.567, 20.848]]}, "structure_after_r2SCAN": {"cell_angstrom": [10.5, 10.5, 30.0], "elements": "O O O O O O O O O O Si O O Si O Si O Si Si Si O O Si O Si Si O O O O O O O O O Si Si Si Si O O O O Si Si Si Si O O O O O O Si O Si Si Si O Si Si O O O Si O O O O O O O O O Hf O O Hf O O O O Hf Hf O Hf Hf O O O O O O O Hf Hf Hf O O O Hf O O O O Hf O O O O O Hf Hf O O O O Hf O O O Hf Hf O O Hf Hf O O O Hf O Hf O O Hf Hf O Hf O Hf O O O Pa O O O O O O Pa Pa Pa O Pa Pa O Pa O O O Pa O O O O O O O O O", "tags": "1111110101100110011011001100011111101000000011001010110101000101010000002122121222221111211211111221122111122212122222112121221122222111112122111111111111111111111111111111", "positions_angstrom": [[9.061, 8.126, 15.503], [9.8, 4.108, 12.89], [10.868, 1.395, 17.275], [1.472, 0.363, 9.996], [8.684, 1.797, 12.373], [2.784, 4.641, 12.286], [4.453, 9.65, 6.903], [8.106, 5.194, 16.476], [8.537, 1.467, 6.454], [9.216, 6.16, 11.374], [3.405, 6.119, 12.009], [7.376, 3.233, 5.142], [0.946, 4.693, 7.143], [2.163, 8.584, 17.85], [5.865, 0.158, 10.735], [6.876, 3.673, 9.065], [5.668, 2.308, 6.666], [7.194, 5.663, 15.194], [1.681, 1.98, 10.355], [7.638, 4.477, 6.182], [7.322, 4.89, 10.03], [6.98, 2.127, 9.537], [7.037, 1.801, 5.927], [3.736, 7.984, 8.962], [7.024, 0.896, 16.027], [10.419, 10.288, 9.648], [4.227, 7.091, 6.555], [0.634, 2.072, 6.735], [2.06, 8.692, 7.037], [10.269, -0.075, 14.87], [5.422, 1.162, 15.935], [4.287, 5.984, 10.659], [2.231, 7.213, 11.725], [3.031, 2.251, 11.216], [2.388, 8.687, 14.37], [10.15, 5.696, 7.167], [9.33, 5.673, 12.931], [1.544, 3.213, 7.473], [5.978, 0.838, 9.314], [6.539, 0.26, 5.55], [0.088, 8.867, 8.869], [5.784, 6.479, 8.532], [7.687, 3.846, 7.68], [4.573, 2.698, 7.792], [3.076, 3.058, 12.647], [4.91, 7.113, 9.708], [0.469, 8.68, 7.287], [9.09, 5.178, 6.042], [5.87, 8.06, 10.565], [5.279, 3.87, 8.707], [1.784, 6.566, 15.619], [10.352, 9.984, 6.511], [4.209, 6.633, 13.309], [5.758, 9.294, 11.595], [9.738, 0.863, 8.642], [9.656, 2.918, 11.777], [5.798, 6.813, 6.925], [8.918, 5.216, 10.074], [4.536, 1.378, 8.748], [9.944, 0.983, 7.041], [3.575, 8.362, 7.373], [2.776, 2.449, 16.12], [6.461, 5.6, 6.096], [5.636, 1.913, 19.06], [6.073, 9.755, 6.766], [7.988, 5.865, 13.776], [9.519, 5.755, 8.66], [6.605, 8.215, 6.614], [3.15, 3.108, 7.132], [6.627, 10.364, 8.182], [1.504, 2.949, 9.06], [10.481, 7.232, 6.77], [5.714, 0.886, 22.957], [10.887, 2.239, 20.749], [2.212, 7.607, 24.346], [2.209, 8.861, 22.763], [3.488, 8.49, 16.91], [7.461, 5.022, 23.246], [10.832, 7.278, 20.862], [2.214, 6.135, 22.959], [7.46, 3.647, 24.716], [9.208, 8.863, 22.764], [10.961, 5.024, 23.246], [5.714, 2.355, 24.348], [3.384, 4.755, 14.945], [11.011, 0.76, 19.351], [10.966, 8.047, 14.94], [3.97, 4.746, 20.986], [9.211, 6.138, 22.956], [0.79, 8.782, 16.94], [10.916, 4.697, 21.086], [2.215, 3.609, 22.766], [7.595, 7.55, 20.652], [2.299, 1.826, 19.244], [3.861, 5.763, 19.065], [10.997, 5.981, 19.445], [9.454, 8.624, 20.693], [3.963, 1.208, 24.774], [3.961, 3.648, 24.725], [9.471, 7.242, 18.689], [9.163, 3.344, 20.698], [10.957, 1.209, 24.774], [3.963, 6.459, 24.774], [6.18, 6.908, 15.396], [5.15, 7.116, 19.761], [3.99, 0.682, 19.58], [7.124, 7.666, 17.816], [7.461, 8.899, 24.722], [9.212, 0.89, 22.948], [5.712, 6.137, 22.955], [2.152, 7.17, 18.709], [10.959, -0.227, 23.247], [5.788, 8.754, 20.696], [7.46, 6.456, 24.773], [10.961, 6.458, 24.772], [5.718, 8.862, 22.761], [5.709, 3.61, 22.765], [3.961, -0.227, 23.246], [4.252, 5.662, 17.107], [10.787, 10.13, 21.04], [2.211, 0.885, 22.963], [5.679, 3.344, 20.636], [5.713, 7.607, 24.346], [5.698, 9.945, 19.114], [3.962, 8.9, 24.715], [9.212, 2.357, 24.342], [2.213, 3.302, 20.688], [7.444, 4.785, 21.002], [9.212, 3.615, 22.76], [7.466, 1.206, 24.771], [9.211, 7.607, 24.347], [10.96, 3.65, 24.718], [7.464, -0.23, 23.246], [7.474, 10.056, 21.035], [7.062, 9.208, 12.538], [8.757, 8.67, 17.354], [7.356, 0.731, 19.366], [1.892, 0.48, 13.29], [2.212, 2.358, 24.35], [9.279, 9.887, 19.002], [3.962, 5.02, 23.251], [10.956, 8.9, 24.719], [10.373, 2.84, 15.252], [10.961, 4.658, 16.927], [4.718, 3.169, 15.601], [9.438, 3.708, 10.37], [4.125, 9.951, 21.11], [5.696, 4.628, 18.993], [0.541, 2.197, 11.454], [2.252, 9.923, 18.778], [9.61, 10.1, 10.996], [9.373, 3.297, 17.113], [8.822, 10.237, 13.038], [4.036, 6.999, 15.433], [7.592, 2.386, 16.435], [1.28, 4.598, 14.927], [2.17, 9.249, 12.333], [9.256, 4.638, 19.06], [7.336, 6.108, 19.121], [7.596, 0.387, 14.62], [4.382, 2.69, 13.509], [6.211, 4.368, 14.917], [1.317, 1.07, 15.378], [2.132, 4.656, 19.177], [1.814, 2.878, 13.687], [7.564, -0.053, 17.229], [4.305, 9.341, 12.284], [9.074, 2.009, 18.977], [10.548, 6.255, 13.84], [4.005, 2.183, 20.988], [10.584, 8.771, 13.028], [7.424, 2.22, 20.839]]}, "run_times": ["melt and quench of 2 cells with the learned potential PET-MAD, 64 runs (172 atoms): 2,159 to 5,336 s each on 4 vCPUs (AMD EPYC, Intel Xeon).", "r²SCAN relaxation, 128 runs (172 atoms): 265 to 5,356 s each on 16 vCPUs (AMD EPYC, Intel Xeon).", "HSE06 single point, 4 runs (172 atoms): 489 to 1,378 s each on 16 vCPUs (AMD EPYC, Intel Xeon)."]}